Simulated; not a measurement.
{"formula": "MnVP2O7", "space_group": "C2", "property": "effective masses", "method": {"name": "r²SCAN+U without spin–orbit coupling or phonons, as the bare bands' conductivity masses, averaged over each edge's carriers at 300 K", "program": "The DFT code and BoltzTraP2 26.3.1"}, "notes": ["A carrier's mass is the harmonic mean over directions.", "The distance to the next band is the least at one k-point, among the states within 0.1 eV of the edge.", "A density-of-states mass is that of one band with both spins which would hold as many carriers.", "The moments are held in their order, which a real crystal may have lost at 300 K. Another order, even of nearly the same energy, can halve or double a heavy mass.", "These masses can depend strongly on the U, and with the same U two codes differed by a quarter in one of our tests. Real carriers in such a crystal may hop as small polarons, which are left out.", "Coordinates of k are in the reciprocal axes of the conventional cell.", "The remaining notes are on the crystal's structure and ground state.", "In our tests on oxides, the gap in r²SCAN with a U missed measured ones by 0.5 eV on average, and was about as often too wide as too narrow.", "r²SCAN+U can choose the wrong magnetic order, or give one to a crystal that really has none."], "caution": "Some of these results are doubtful; see the notes after them.", "structure": {"cell": {"a": 6.604, "b": 8.52, "c": 4.541, "beta": 102.13}, "sites": [["Mn", "2a", 0, 0, 0], ["V", "2a", 0, 0.6241, 0], ["P", "4c", 0.2158, 0.3021, 0.4094], ["O", "2b", 0, 0.2725, 0.5], ["O", "4c", 0.1293, 0.8094, 0.2908], ["O", "4c", 0.2122, 0.4533, 0.2332], ["O", "4c", 0.2392, 0.1567, 0.2213]], "relaxed_in": "r²SCAN+U (U = 1.7 eV on Mn and 1 eV on V)", "starting_structure": "a calculated one from the Open Quantum Materials Database"}, "values": {"electron_mass_mₑ": 0.5, "electron_masses_by_direction_mₑ": {"at 5° from [101]": 0.48, "along b": 0.5, "at 21° from c": 0.53}, "electron_density_of_states_mass_mₑ": 0.31, "effective_density_of_conduction_states_at_300_K_per_cm3": 4.4e+18, "conduction_bottom_at": "Γ", "distance_to_the_next_conduction_band_of_its_spin_eV": 1.83, "distance_to_the_conduction_bottom_of_the_other_spin_eV": 0.13, "hole_mass_mₑ": 19, "hole_masses_by_direction_mₑ": {"at 12° from the normal to the ab plane": 13, "along b": 19, "at 12° from a": 31}, "hole_density_of_states_mass_mₑ": 14, "effective_density_of_valence_states_at_300_K_per_cm3": 1.2e+21, "valence_top_at": "near k = (0.18, 0, −0.12)", "distance_to_the_next_valence_band_of_its_spin_eV": 0.0, "distance_to_the_valence_top_of_the_other_spin_eV": 1.81}, "ground_state": {"method": "r²SCAN+U", "program": "dft", "energy_above_hull_meV_per_atom": 8, "magnetic_order": "ferrimagnetic", "kind_of_order_is_decided_in_this_method": false}, "notes_on_the_results": {"notes": ["The remaining notes are on the crystal's structure and ground state.", "The magnetic order is undecided, since the lowest states are too close to rank with confidence.", "The gap depends on the order: in r²SCAN+U and on the same k-points, another state, with opposed spins and no net moment, has a gap that is 0.16 eV wider."], "on_the_method": {"known_error": "We have no test on magnets or on bands as narrow as its holes', whose masses depend strongly on the functional and the U, and whose real carriers often hop as small polarons."}}, "run_times": {"this_property": ["r²SCAN+U single point with band energies, 6 runs (11 atoms, 360 k-points, spin-polarised): from 18 s (bands at 1 k-point) to 30 s (bands at 320 k-points) on 16 vCPUs (AMD EPYC), summing to 2.5 min.", "BoltzTraP2, band interpolation and Boltzmann transport (11 atoms, 5 bands, 473 irreducible k-points): 10 s on 4 vCPUs (AMD EPYC).", "Together these used 40 vCPU-minutes."]}}